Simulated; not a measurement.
{"formula": "PtInTe4", "space_group": "C2/m", "property": "plasma frequency and Fermi velocity", "method": {"name": "r²SCAN+rVV10", "program": "The DFT code and BoltzTraP2 26.3.1", "known_error": "In our tests on 28 metals, its plasma frequencies missed the measured ones by 13% in the median and were mostly too high, most of all in the magnets Fe and FeSn, at 1.7 and 2.6 times the measured."}, "notes": ["BoltzTraP2 interpolated the bands from 952 irreducible k-points. The sums over the Fermi surface are at 300 K, without spin–orbit coupling. The plasma frequency is Drude's, unscreened. All electrons are taken to have one mean free path λ, which isn't calculated. Correlations that make electrons heavier are left out."], "values": {"plasma_frequency_eV": 3.55, "rms_fermi_velocity_1e5_m_per_s": 5.9, "resistivity_times_mean_free_path_1e-16_ohm_m2": 24.1, "lowest_plasma_frequency_eV": 3.29, "highest_plasma_frequency_eV": 3.98, "resistivity_times_mean_free_path_along_best_axis_1e-16_ohm_m2": 19.9, "resistivity_times_mean_free_path_along_worst_axis_1e-16_ohm_m2": 27.0}, "structure": {"cell": {"a": 13.05, "b": 4.112, "c": 7.289, "beta": 121.75}, "sites": [["Pt", "2a", 0, 0, 0], ["In", "2d", 0, 0.5, 0.5], ["Te", "4i", 0.1397, 0, 0.8242], ["Te", "4i", 0.37, 0, 0.7336]], "relaxed_in": "r²SCAN+rVV10", "starting_structure": "a calculated one from the Alexandria database"}, "ground_state": {"method": "r²SCAN+rVV10", "program": "dft", "energy_above_hull_meV_per_atom": 70, "magnetic_order": "none"}, "notes_on_the_results": {"notes": ["The plasma frequency is 3.98 eV at 10° from the normal to the bc plane, 3.32 at 10° from c and 3.29 along b, with a root mean square of 3.55. On their own k-mesh, these sums have 0.38 states per eV and atom at the Fermi level.", "The resistivity times λ is 19.9 × 10⁻¹⁶ Ω m² at 11° from the normal to the bc plane and 27.0 across that direction, with a harmonic mean of 24.1."]}, "run_times": {"this_property": ["r²SCAN+rVV10 single point with band energies, 5 runs (6 atoms, 288 k-points): from 12 s (bands at 320 k-points) to 34 s (bands at 952 k-points) on 16 vCPUs (Intel Xeon), summing to 1.9 min.", "BoltzTraP2, band interpolation and Boltzmann transport, 3 runs (6 atoms, 4 bands): from 5 s (352 irreducible k-points) to 8 s (952 irreducible k-points) on 4 vCPUs (AMD EPYC), summing to 19 s.", "Together these used 31 vCPU-minutes."]}}